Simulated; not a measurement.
{"formula": "Fe5Si3", "space_group": "P6_3/mcm", "property": "surface energy and work function", "of": {"face": "(0 0 0 1)", "termination": "half a plane of Fe, with Fe3Si3 at 1.17 Å beneath it as cut"}, "method": {"name": "r²SCAN on a slab", "program": "dft", "known_error": "In our r²SCAN tests on four faces of Fe and Ni, work functions were 0.25 to 1.0 eV too low, and Fe's mean surface energy matched measurement; other magnets' are untested."}, "notes": ["The slab was started in the crystal's magnetic order, and no other was tried at the face.", "The surface stress is rough: in our test on one face of a metal, it went from 0.8 to 1.9 N/m with the mesh and the thickness.", "The moments are sizes, for each element's outermost atoms, however deep those lie. Each is within a sphere whose radius is about 0.4 of its atom's shortest bond, so a change in that bond at the face changes the value by that alone.", "The cut leaves half of one plane on each side, and a face that ends in a whole plane can have very different values.", "The cut breaks 35.8 Fe–Fe (2.34 to 2.92 Å) and 30.7 Fe–Si (2.35 to 2.59 Å) bonds per nm², for the two new faces together.", "The slab is bare and stoichiometric. A learned potential (PET-OMat) chose its cut and starting positions, from which r²SCAN relaxed it. A reconstruction may have been missed, and no other thickness was tried.", "The remaining notes are on the crystal's structure and ground state.", "r²SCAN puts the magnetic metals Cr, Fe and Co too low in energy beside many of their compounds, so one that has been made can seem unstable, most of all where that element is among its competing phases.", "r²SCAN can give a metal moments that are too large, or that the real one lacks, and can choose the wrong order."], "caution": "The crystal's structure or ground state is in some doubt; see the notes after the results.", "structure": {"cell": {"a": 6.72, "c": 4.67}, "sites": [["Fe", "4d", "1/3", "2/3", 0], ["Fe", "6g", 0.2345, 0, 0.25], ["Si", "6g", 0.6012, 0, 0.25]], "relaxed_in": "r²SCAN", "starting_structure": "a measured one from the Crystallography Open Database", "slab": {"atoms": 96, "thickness_A": 14.0, "surface_cell": {"a": 6.8, "b": 11.51, "gamma": 90.0}}}, "values": {"surface_energy_J_per_m2": 1.84, "work_function_eV": 3.98, "tensile_surface_stress_averaged_over_directions_N_per_m": 1.1, "outer_atoms_move_out_from_slab_middle_A": {"Fe": -0.06}, "moment_within_spheres_of_topmost_atoms_μB": {"Fe": 2.52}, "their_moment_within_spheres_in_the_crystal_μB": {"Fe": 1.7}}, "ground_state": {"method": "r²SCAN", "program": "dft", "energy_above_hull_meV_per_atom": 6, "magnetic_order": "antiferromagnetic"}, "notes_on_the_results": {"notes": ["Another cut of this face gives 1.9 J/m², as the mean of its two sides.", "The remaining notes are on the crystal's structure and ground state.", "In its magnetic order, a distortion strains the crystal by up to 1.2% and shifts atoms by up to 0.09 Å, which is averaged out in the structure that is given."]}, "run_times": {"this_property": ["The learned potential PET-OMat, first guess at the structure, which DFT may not use (32 atoms): 8 s on 4 vCPUs (Intel Xeon).", "The learned potential PET-OMat, screening and relaxations of candidate slabs, 3 runs (at most 96 atoms): from 49 s (1 face) to 94 s (7 faces) on 16 vCPUs, summing to 3.6 min.", "r²SCAN relaxation in a fixed cell, 3 runs (spin-polarised, cell with vacuum): from 5.7 min (32 atoms, 48 k-points, 5 steps) to 5.3 h (96 atoms, 24 k-points, 6 steps) on 16 vCPUs (AMD EPYC), summing to 6.7 h.", "r²SCAN relaxation in a fixed cell (96 atoms, 24 k-points, spin-polarised, cell with vacuum, 6 steps): 31 min on 32 vCPUs (AMD EPYC).", "r²SCAN single point, 4 runs (spin-polarised): from 8.3 min (32 atoms, 630 k-points) to 35 min (96 atoms, 35 k-points, cell with vacuum) on 32 vCPUs, summing to 90 min.", "r²SCAN single point, 3 runs (32 atoms, spin-polarised): from 2.5 min (560 k-points) to 2.8 min (96 k-points, cell with vacuum) on 16 vCPUs (AMD EPYC), summing to 7.9 min.", "Together these used 175 vCPU-hours.", "These runs were for 4 cuts of its faces together."]}}